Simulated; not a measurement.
{"formula": "YNi2Cu", "space_group": "R-3m", "property": "orbital make-up of the electronic states", "method": {"name": "r²SCAN, with Löwdin's projections of the states", "program": "our DFT code", "known_error": "In our tests on 61 crystals, our DFT code and VASP agreed within 0.05 eV on a centre and 1 point on a share nine times in ten, but another choice of orbitals often changes a share by 10 to 60% of itself, and typically moves a centre by 0.1 eV, or by 0.3 for an early metal's d and 0.7 for a metal's p."}, "notes": ["Our DFT code projects the states on free atoms' orbitals, made orthogonal by Löwdin's method, and our own script averages over energy, so counts and shares are approximate.", "A shell's centre is the mean energy of the middle 80% of its filled states, over all its element's atoms, and its marks are the means around their 10% and 90% points. Its count includes its share of the bonds, so a formally empty shell has one too.", "Energies are from the Fermi level, and states are counted down to −12 eV, or −17 for Y 4d. A shell may have gaps between its marks, so its centre is a mean and needn't be a level. Weight in a distant band can pull a mark far out, and the centre too.", "Densities of states are of both spins, and are converged to about 5%, except beside narrow peaks and in dips. Those at the Fermi level are averaged over about 0.1 eV, so beside a steep edge they take in its tail.", "The rest of the states lies in shells that aren't named, such as most elements' outer s, or in no orbital, as between the atoms. Most metals' empty p shells aren't projected on, so their neighbours' counts and shares take in part of that weight.", "The d shell of Y is wide enough to take in part of the neighbours' states, so its weight in the filled states and at the Fermi level can be too high."], "structure": {"cell": {"a": 4.052, "c": 13.444}, "sites": [["Y", "3a", 0, 0, 0], ["Ni", "6c", 0, 0, 0.1976], ["Cu", "3b", 0, 0, 0.5]], "relaxed_in": "r²SCAN", "starting_structure": "a calculated one from the Alexandria database"}, "values": {"filled_shells": {"Y 4d": {"electrons_per_atom": 2.1, "centre_eV": -2.48, "lower_mark_eV": -4.8, "upper_mark_eV": -0.5}, "Ni 3d": {"electrons_per_atom": 8.9, "centre_eV": -1.72, "lower_mark_eV": -3.4, "upper_mark_eV": -0.7}, "Cu 3d": {"electrons_per_atom": 9.7, "centre_eV": -3.18, "lower_mark_eV": -4.1, "upper_mark_eV": -1.5}}, "states_at_the_fermi_level_per_eV_per_atom": 0.47, "mean_states_per_eV_per_atom_in_ranges_from_the_fermi_level": {"−1.5 to 0 eV": 1.66, "−0.3 to 0 eV": 0.59, "0 to 0.3 eV": 0.49, "0 to 1.5 eV": 0.59}, "shares_at_the_fermi_level_percent": {"Ni 3d": 41, "Y 4d": 28, "Cu 3d": 8, "the rest": 23}, "states_at_the_fermi_level_per_eV_per_atom_of_its_element": {"Y 4d": 0.54, "Ni 3d": 0.39, "Cu 3d": 0.15}}, "ground_state": {"method": "r²SCAN", "program": "our DFT code", "energy_above_hull_meV_per_atom": 86, "magnetic_order": "none"}, "notes_on_the_results": {"notes": ["Within 1.5 eV of the Fermi level the density of states, per eV and atom and averaged over about 0.1 eV, is highest (2.62) at −0.90 eV. It stays above half of that from −2.43 to −0.53 eV, which reaches beyond those 1.5 eV. Within 1.5 eV of the Fermi level it is lowest (0.46) at +0.65 eV.", "The remaining notes are on the crystal's structure and ground state.", "Another structure of this formula, one from Alexandria in space group R-3m too but with its atoms arranged differently, lies 83 meV per atom below the crystal."]}, "run_times": {"this_property": ["Our DFT code, r²SCAN single point with density of states (4 atoms, 11×11×11 k-mesh, 19×19×19 k-mesh for the density of states): 54 s on 4 vCPUs (Intel Xeon)."]}}